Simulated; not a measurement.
{"material": "Hf0.5Zr0.5O2 with Ga on 6.25% of the cation sites and compensating vacancies on 1.56% of the O sites, as a (111) film at 0% biaxial strain", "series": ["Hf0.5Zr0.5O2 with 2 X on cation sites and 1 anion vacancy, in a cell of 32 formula units, as a (111) film at 0% strain: the element X changes", "Fluorite oxides with 2 Ga on cation sites and 1 anion vacancy, in a cell of 32 formula units, as a (111) film at 0% strain: the host changes", "Hf0.5Zr0.5O2 with 2n Ga on cation sites and n anion vacancies, in a cell of 32 formula units, as a (111) film at 0% strain: the number n changes", "Hf0.5Zr0.5O2 with 2 Ga on cation sites and 1 anion vacancy, in a cell of 32 formula units, as a (111) film: the strain changes"], "method": "Plane-wave PAW DFT in our DFT code, with static nuclei, in a neutral periodic cell of 32 formula units, Hf15Zr15Ga2O63. Structures were searched with the learned potential PET-MAD, which also proposed the steps, and relaxed on r²SCAN+rVV10's forces at the k-point (¼, ¼, ¼). Values in r²SCAN, PBEsol and LDA are each relaxed again in that functional, on its own lattice, and HSE06's are single points on the r²SCAN+rVV10 structures. Energies, gaps and charges are taken on four k-points that include Γ, after a search for lower electronic states, which also tries spin in the main method, and in the others if the gap is narrow. A gap is between the last filled and the first empty level there, a defect's included. The smooth cutoff is centred at 570 eV, or 510 eV in HSE06. The film is a bulk cell with no surfaces, whose plane is held at this strain from the same composition's stress-free polar phase (positive is tensile). It can stretch and shear out of that plane. The polar phase's long axis is a, its polar and spacer layers alternate along b, and its polar axis is c. Space groups are those of the pure oxides. Each phase was tested for a plateau by relaxing its atoms further, towards 0.001 eV/Å, and then its cell if they moved, and any fall of over 0.5 meV per formula unit was kept. The cations are in one fixed quasi-random arrangement. Coordinations are Hoppe's effective ones, with their weighted bond lengths. PET-MAD tried each compensating vacancy or guest anion on each site in turn, separately in each stress-free phase. The search for the tetragonal phase leans against forms in which Hf and Zr lose their eighth bond, and of two searches for a sevenfold phase, one that keeps it whole is preferred to one that half collapses. Each rival phase is clamped to the same plane, in the lowest of the orientations that fit it best. The polar phase has the film's named orientation, and is listed again in its own lowest one, which is the fair match for its rivals. Lattices are in the first one's axes. The orientations that are tried follow the pure phase's shape and symmetry, so with dopants or vacancies an untried one can lie lower. The other methods keep the main one's orientations, which needn't be their lowest, as the functionals differ in how far they favour a denser one. A phase that wasn't found may last in an orientation that fits less well. Two cells' levels are lined up by the mean electrostatic potential at their O atoms. There is no vibrational, surface or interface energy.", "known_errors": ["The checks against measurements give mean differences, for r²SCAN+rVV10 unless another method is named. Our marks were set beforehand. A value's is in brackets, and changes between compositions or stresses have to be within 50% of their size, with 80% going the right way.", "The polar phase's lattice constants, against measured ones of HfO2 with Ce, Y or Zr and of ZrO2: 0.6% off on 16 values (mark 1%). This met our marks.", "The HSE06 gap, against a film of Hf0.5Zr0.5O2: 6% too high on 1 value (mark 10%). This met our marks.", "The tetragonal phase's energy over the monoclinic's at 0 K, against the heats of that change in hot HfO2 and ZrO2: 28% too high on 2 values (mark 30%); the change is 98% off. This missed our marks.", "Whether the dopants with which one lab found a high remanent polarisation (Y, La, Sr, Ba, Nd, Sm and Er) favour polar over monoclinic HfO2, at 6.25%, more than those with a low one (Al, Ga, In, Mg, Co and Ni): 42 of 42 pairs go the right way. This met our marks. The order within either group wasn't tested.", "Which way HfO2's phases move with more Y, Sr, Ba, Mg or Ce, against experiment: 5 of 6 go the right way. This met our marks. The wrong one is Mg's.", "Other dopants weren't checked, nor the effects of vacancies or strain.", "VASP's r²SCAN+rVV10 differs by 6% on 23 energies (of 36 meV per formula unit on average).", "In undoped crystals, on 33 energies (of 47 meV per formula unit on average), the differences from the RPA are 6% for r²SCAN+rVV10, 33% for r²SCAN, 13% for PBEsol, 35% for LDA and 50% for HSE06.", "A doped cell's stress-free phases are searched twice, the second time harder. So a lower form may remain.", "Another quasi-random arrangement of the dopants changed 84 energies between phases by 24% on average, and 28 meV per formula unit at most."], "doubts": ["Some of these results are doubtful; see the notes after them."], "energy_over_the_polar_phase_meV_per_formula_unit": {"antipolar orthorhombic (Pbca)": {"r²SCAN+rVV10": -4.3, "r²SCAN": 0.4, "PBEsol": -2.9, "LDA": -4.9, "HSE06": 3.7, "methods_agree_on_the_sign": "no"}, "tetragonal (P4₂/nmc)": {"r²SCAN+rVV10": 13.7, "r²SCAN": 15.7, "PBEsol": 13.7, "LDA": 2.8, "HSE06": 15.6, "methods_agree_on_the_sign": "yes"}, "best-oriented polar": {"r²SCAN+rVV10": 0.0, "r²SCAN": 0.0, "PBEsol": 0.0, "LDA": 0.0, "HSE06": 0.0, "methods_agree_on_the_sign": "too close to tell"}}, "lowest_of_these": {"r²SCAN+rVV10": "antipolar", "r²SCAN": "polar or best-oriented polar or antipolar (within 2 meV)", "PBEsol": "antipolar", "LDA": "antipolar", "HSE06": "polar or best-oriented polar (within 2 meV)"}, "changes": {"from": "Hf0.5Zr0.5O2 with Ga on 6.25% of the cation sites and compensating vacancies on 1.56% of the O sites, stress-free", "the antipolar orthorhombic (Pbca) phase's energy over that of the polar phase in the film's named orientation, in meV per formula unit": {"r²SCAN+rVV10": -1.0, "r²SCAN": -0.8, "PBEsol": -1.0, "LDA": -1.1, "HSE06": -1.2, "methods_agree_on_the_sign": "too close to tell"}, "the tetragonal (P4₂/nmc) phase's energy over that of the polar phase in the film's named orientation, in meV per formula unit": {"r²SCAN+rVV10": 0.9, "r²SCAN": 1.0, "PBEsol": 1.1, "LDA": 2.4, "HSE06": -0.3, "methods_agree_on_the_sign": "too close to tell", "note": "The other case's record lists a doubt on this."}, "the polar phase's gap, in eV": {"r²SCAN+rVV10": 0.0, "r²SCAN": 0.0, "PBEsol": 0.0, "LDA": 0.01, "HSE06": 0.01, "methods_agree_on_the_sign": "too close to tell"}, "the polar phase's last filled and first empty levels, in eV": {"HSE06": [0.0, 0.0]}}, "phases": {"polar orthorhombic (Pca2₁)": {"search": "PET-MAD relaxed 17 starts, of which 17 kept this phase, and r²SCAN+rVV10 refined 1.", "r²SCAN+rVV10": {"a_b_c_A": [5.244, 5.028, 5.054], "volume_per_cation_site_A3": 33.32, "by_element": {"Ga": {"coordination": 5.0, "bond_A": 1.963, "bader_charge_e": 2.01}, "Hf": {"coordination": 6.7, "bond_A": 2.127, "bader_charge_e": 2.73}, "Zr": {"coordination": 6.5, "bond_A": 2.135, "bader_charge_e": 2.69}, "O": {"coordination": 3.3, "bond_A": 2.121, "bader_charge_e": -1.35}}, "mean_anion_shifts_from_fluorite_A": {"tetragonal_along_a": 0.351, "polar_along_c": 0.247, "antipolar_along_c": 0.249}, "mean_stress_in_the_plane_GPa": -0.2, "rms_shift_from_the_pure_phase_A": 0.13}, "r²SCAN": {"a_b_c_A": [5.265, 5.038, 5.069]}, "PBEsol": {"a_b_c_A": [5.237, 5.022, 5.048]}, "LDA": {"a_b_c_A": [5.185, 4.987, 5.006]}, "gap_eV": {"r²SCAN+rVV10": 4.02, "r²SCAN": 4.04, "PBEsol": 3.57, "LDA": 3.59, "HSE06": 5.15}, "lowest_sites_found": [{"what": "anion vacancy", "bonded_sites": ["Ga", "Zr", "Zr"], "nearest_dopant_A": 2.1}]}, "monoclinic (P2₁/c)": {"search": "PET-MAD relaxed 18 starts, of which 18 kept this phase, and r²SCAN+rVV10 refined 2.", "not_found": "In r²SCAN+rVV10 it relaxed to a structure nearer to the Pbcn phase. It ended 0.33 Å rms from the pure Pbcn phase, with 1 atom over 0.7 Å from its sites, and 49% of the way to the monoclinic phase. That end lies at +20.3 meV per formula unit from the polar phase."}, "antipolar orthorhombic (Pbca)": {"search": "PET-MAD relaxed 22 starts, of which 22 kept this phase, and r²SCAN+rVV10 refined 2.", "r²SCAN+rVV10": {"a_b_c_A": [5.225, 4.999, 5.067], "angles_deg": [90.2, 90.1, 90.5], "volume_per_cation_site_A3": 33.09, "by_element": {"Ga": {"coordination": 5.0, "bond_A": 1.983, "bader_charge_e": 2.0}, "Hf": {"coordination": 6.8, "bond_A": 2.133, "bader_charge_e": 2.73}, "Zr": {"coordination": 6.7, "bond_A": 2.141, "bader_charge_e": 2.68}, "O": {"coordination": 3.4, "bond_A": 2.126, "bader_charge_e": -1.35}}, "mean_stress_in_the_plane_GPa": 0.2}, "r²SCAN": {"a_b_c_A": [5.237, 5.014, 5.081], "angles_deg": [90.2, 90.2, 90.6]}, "PBEsol": {"a_b_c_A": [5.218, 4.995, 5.062], "angles_deg": [90.2, 90.1, 90.5]}, "LDA": {"a_b_c_A": [5.175, 4.955, 5.02], "angles_deg": [90.3, 90.0, 90.4]}, "gap_eV": {"r²SCAN+rVV10": 4.11, "r²SCAN": 4.18, "PBEsol": 3.64, "LDA": 3.61, "HSE06": 5.27}, "last_filled_and_first_empty_levels'_shifts_from_the_polar_phase_eV": {"HSE06": [-0.01, 0.11]}, "lowest_sites_found": [{"what": "anion vacancy", "bonded_sites": ["Ga", "Zr", "Zr"], "nearest_dopant_A": 2.1}]}, "tetragonal (P4₂/nmc)": {"search": "PET-MAD relaxed 27 starts, of which 27 kept this phase, and r²SCAN+rVV10 refined 4.", "r²SCAN+rVV10": {"a_b_c_A": [5.192, 5.056, 5.067], "angles_deg": [89.6, 90.5, 90.3], "volume_per_cation_site_A3": 33.25, "by_element": {"Ga": {"coordination": 4.0, "bond_A": 1.892, "bader_charge_e": 1.99}, "Hf": {"coordination": 6.3, "bond_A": 2.122, "bader_charge_e": 2.73}, "Zr": {"coordination": 6.5, "bond_A": 2.147, "bader_charge_e": 2.69}, "O": {"coordination": 3.1, "bond_A": 2.118, "bader_charge_e": -1.35}}, "mean_stress_in_the_plane_GPa": 0.8, "rms_shift_from_the_pure_phase_A": 0.2, "share_of_Hf_and_Zr_with_eight_bonds_of_those_that_vacancies_allow": 0.69}, "r²SCAN": {"a_b_c_A": [5.216, 5.067, 5.079], "angles_deg": [89.6, 90.5, 90.2]}, "PBEsol": {"a_b_c_A": [5.178, 5.051, 5.061], "angles_deg": [89.6, 90.6, 90.3]}, "LDA": {"a_b_c_A": [5.114, 5.008, 5.018], "angles_deg": [89.7, 90.8, 90.6]}, "gap_eV": {"r²SCAN+rVV10": 4.66, "r²SCAN": 4.66, "PBEsol": 4.15, "LDA": 4.15, "HSE06": 5.8}, "last_filled_and_first_empty_levels'_shifts_from_the_polar_phase_eV": {"HSE06": [-0.13, 0.52]}, "lowest_sites_found": [{"what": "anion vacancy", "bonded_sites": ["Ga", "Hf", "Hf", "Hf"], "nearest_dopant_A": 2.4}]}, "best-oriented polar": {"search": "PET-MAD relaxed 22 starts, of which 22 kept this phase, and r²SCAN+rVV10 refined 4.", "r²SCAN+rVV10": {"a_b_c_A": [5.245, 5.028, 5.054], "volume_per_cation_site_A3": 33.32, "by_element": {"Ga": {"coordination": 5.0, "bond_A": 1.963, "bader_charge_e": 2.01}, "Hf": {"coordination": 6.7, "bond_A": 2.127, "bader_charge_e": 2.73}, "Zr": {"coordination": 6.5, "bond_A": 2.135, "bader_charge_e": 2.69}, "O": {"coordination": 3.3, "bond_A": 2.121, "bader_charge_e": -1.35}}, "mean_stress_in_the_plane_GPa": -0.2}, "r²SCAN": {"a_b_c_A": [5.265, 5.038, 5.069]}, "PBEsol": {"a_b_c_A": [5.237, 5.022, 5.048]}, "LDA": {"a_b_c_A": [5.185, 4.987, 5.006]}, "gap_eV": {"r²SCAN+rVV10": 4.02, "r²SCAN": 4.04, "PBEsol": 3.57, "LDA": 3.59, "HSE06": 5.14}, "last_filled_and_first_empty_levels'_shifts_from_the_polar_phase_eV": {"HSE06": [0.0, 0.0]}}, "non-polar orthorhombic (Pbcn)": {"not_found": "It wasn't found without stress, so it wasn't tried as a film."}}, "r²SCAN+rVV10_structure_of_the_polar_phase": {"cell_A": [[10.489, 0.002, -0.012], [0.002, 10.056, -0.012], [0.002, 0.002, 10.108]], "fractional_positions": {"Ga": "0.9992 0.0044 0.0076; 0.2246 0.4952 0.2668", "Hf": "0.0151 0.0079 0.5011; 0.9835 0.2351 0.7571; 0.0133 0.5069 0.5020; 0.9936 0.7438 0.2481; 0.2657 0.2432 0.4989; 0.2627 0.7354 0.4897; 0.4848 0.2486 0.2509; 0.4823 0.2470 0.7510; 0.5230 0.5098 0.9962; 0.5147 0.5088 0.4957; 0.4897 0.7417 0.2499; 0.7308 0.0098 0.7488; 0.7638 0.2425 0.9985; 0.7671 0.2414 0.4997; 0.7705 0.7466 0.9992", "Zr": "0.9868 0.2398 0.2477; 0.0202 0.5074 0.0038; 0.9834 0.7456 0.7494; 0.2349 0.0094 0.2473; 0.2418 0.0123 0.7428; 0.2633 0.2499 0.0117; 0.2329 0.5088 0.7460; 0.2720 0.7265 0.0150; 0.5100 0.0105 0.9977; 0.5148 0.0087 0.4961; 0.4788 0.7423 0.7439; 0.7356 0.0098 0.2453; 0.7400 0.5075 0.2497; 0.7355 0.5106 0.7462; 0.7657 0.7428 0.4962", "O": "0.1369 0.1470 0.1330; 0.1153 0.1420 0.3808; 0.1363 0.1482 0.6308; 0.1047 0.0987 0.8840; 0.0692 0.4053 0.1796; 0.1810 0.4089 0.4334; 0.0633 0.4082 0.6822; 0.1815 0.4063 0.9214; 0.1501 0.6270 0.1382; 0.1111 0.6424 0.3799; 0.1330 0.6444 0.6262; 0.1199 0.6571 0.8837; 0.0841 0.8941 0.1392; 0.1764 0.9027 0.4157; 0.0722 0.9088 0.6764; 0.3864 0.1133 0.1270; 0.3652 0.1065 0.3751; 0.3841 0.1082 0.6255; 0.3555 0.1187 0.8758; 0.3191 0.3535 0.1842; 0.4339 0.3384 0.4321; 0.3171 0.3430 0.6761; 0.4348 0.3449 0.9299; 0.4056 0.6218 0.1122; 0.3606 0.6002 0.3612; 0.3819 0.6071 0.6169; 0.3684 0.6052 0.8712; 0.3260 0.8461 0.1763; 0.4310 0.8373 0.4262; 0.3134 0.8425 0.6653; 0.3929 0.8633 0.9110; 0.6341 0.1463 0.1232; 0.6163 0.1466 0.3734; 0.6339 0.1460 0.6246; 0.6070 0.1439 0.8745; 0.5705 0.4115 0.1771; 0.6826 0.4098 0.4307; 0.5653 0.4130 0.6786; 0.6875 0.4114 0.9258; 0.6474 0.6439 0.1244; 0.6157 0.6425 0.3735; 0.6314 0.6463 0.6218; 0.6149 0.6507 0.8740; 0.5698 0.9076 0.1715; 0.6797 0.9088 0.4238; 0.5636 0.9111 0.6773; 0.6739 0.9073 0.9254; 0.8872 0.1022 0.1174; 0.8655 0.1055 0.3738; 0.8857 0.1056 0.6238; 0.8504 0.1167 0.8679; 0.8187 0.3387 0.1764; 0.9306 0.3418 0.4274; 0.8191 0.3400 0.6792; 0.9384 0.3372 0.9330; 0.8952 0.6122 0.1254; 0.8677 0.6082 0.3742; 0.8826 0.6078 0.6241; 0.8673 0.6102 0.8759; 0.8246 0.8436 0.1768; 0.9328 0.8454 0.4218; 0.8171 0.8446 0.6738; 0.9320 0.8542 0.9221"}}, "notes_on_the_results": {"doubts": ["The cell that is listed as tetragonal is so only on average. It has distorted with the cell's own period, and only 69% of the Hf and Zr that could have eight bonds keep them. An undistorted tetragonal phase would lie higher."]}, "run_times": ["one phase's search with PET-MAD, and its r²SCAN+rVV10 relaxations in our DFT code, 5 runs (95 atoms): 739 to 1,706 s each on 4 vCPUs (AMD EPYC).", "one phase's search with PET-MAD, and its r²SCAN+rVV10 relaxations in our DFT code, 5 runs (95 atoms): 730 to 2,903 s each on 8 vCPUs (AMD EPYC).", "tighter r²SCAN+rVV10 relaxations of the phases in our DFT code, 5 runs (95 atoms): 66 to 153 s each on 8 vCPUs (AMD EPYC, Intel Xeon).", "one phase's r²SCAN+rVV10 relaxations in our DFT code as a clamped film, with starts and steps from PET-MAD, 5 runs (95 atoms): 187 to 753 s each on 8 vCPUs (AMD EPYC, Intel Xeon).", "r²SCAN+rVV10 single points in our DFT code, with a search for lower electronic states and Bader charges (95 atoms): 2,467 s on 8 vCPUs (Intel Xeon).", "the phases, bands and saddle relaxed again in r²SCAN, in our DFT code, with steps from PET-MAD (95 atoms): 2,375 s on 8 vCPUs (Intel Xeon).", "tighter r²SCAN relaxations of the phases in our DFT code (95 atoms): 304 s on 8 vCPUs (AMD EPYC).", "r²SCAN single points in our DFT code, with a search for lower electronic states (95 atoms): 1,192 s on 8 vCPUs (Intel Xeon).", "the phases, bands and saddle relaxed again in PBEsol, in our DFT code, with steps from PET-MAD (95 atoms): 3,903 s on 8 vCPUs (Intel Xeon).", "tighter PBEsol relaxations of the phases in our DFT code (95 atoms): 743 s on 8 vCPUs (Intel Xeon).", "PBEsol single points in our DFT code, with a search for lower electronic states (95 atoms): 179 s on 8 vCPUs (Intel Xeon).", "the phases, bands and saddle relaxed again in LDA, in our DFT code, with steps from PET-MAD (95 atoms): 4,902 s on 8 vCPUs (Intel Xeon).", "tighter LDA relaxations of the phases in our DFT code (95 atoms): 419 s on 8 vCPUs (Intel Xeon).", "LDA single points in our DFT code, with a search for lower electronic states (95 atoms): 118 s on 8 vCPUs (AMD EPYC).", "HSE06 single points in our DFT code, with a search for lower electronic states (95 atoms): 2,526 s on 16 vCPUs (AMD EPYC)."]}